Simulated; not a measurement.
{"material": "amorphous SiO₂", "defect": "Lu in place of Si", "method": "These results are calculated by density functional theory, in the hybrid HSE06 unless a key names another functional. The film is modelled by 6 periodic cells, with no surface, which were chosen from 12 for a low energy, a wide gap and few dangling bonds. First the learned potential PET-MAD-S 1.6 quenched them from the melt at about 80 K/ps, with springs to keep hot anions from pairing. r²SCAN then aged each by keeping whichever of over 100 local disturbances lowered it, and r²SCAN+rVV10 relaxed it to zero stress. Plain r²SCAN then relaxed its atoms once more. Each site is a random Si atom of a cell. The film only relaxes about the defect, and isn't melted or annealed with it, so an impurity that was there during growth may be bonded otherwise. Our plane-wave PAW DFT code relaxed each charge at fixed volume and spin, first in r²SCAN (500 eV) from distorted starts and from the neighbouring charges' structures, and then in HSE06 (450 eV) from the best of those, at the k-point (¼, ¼, ¼), with Γ too for the band edges. Spin–orbit coupling and zero-point motion are left out. Charged cells have Kumagai and Oba's correction, and vertical levels that of Gake et al., both in our own code, with the film's dielectric constants from perturbation theory in r²SCAN, at Γ in one to three of its cells.", "known_error": "In our tests, mostly on vacancies, H and main-group guests in oxides and nitrides, a site's thermodynamic level in HSE06 moved by 0.05 eV in VASP at the same structures (root mean square), by 0.2 in a cell four times as large, and by 0.2 with 60% more starts, which moved a mean of six sites by 0.1. Most hardly moved, and a few by 1 eV or more. Those starts moved HSE06's vertical levels by 0.4 eV, and formation energies in both HSE06 and r²SCAN by 0.2, apart from two sites in Si₃N₄. Where we compared them, HSE06's gaps of such cells lay from about 1.5 eV under measured ones (SiO₂ and AlN) to about 1 over (Nb₂O₅), so whether a level near an edge is in a real film's gap isn't settled.", "check_against_measurements": "In HSE06, eleven vertical levels in amorphous oxides were 0.9 eV from measured absorption, photoemission and detrapping energies (root mean square), which misses our bar of 0.6, though an absorption also has the attraction that these leave out. The error in a change was 1.2 eV, against 2.1 for predicting none. HSE06's thermodynamic levels in two silicate glasses failed against redox potentials in melts: under 80% of pairs were in order, and changes were worse than predicting none. A melt compensates each charge and these cells don't, and the errors follow the defect's charge, by about 1 eV for each unit.", "warnings": ["Some of these results are doubtful; see the notes after them."], "definitions": "A level is the Fermi level at which two relaxed charges are equal in energy, whatever barrier lies between them. A vertical level keeps the atoms of its first charge, and has no attraction between electron and hole. Each method's edges are its own highest filled and lowest empty levels of the same cell with nothing added. They can be tail states, and they and the film's own traps can lie on the miscoordinated atoms that a fast quench leaves. U is the level at which a charge gains an electron less that at which it loses one. It is given only at sites where every carrier is on or beside the defect, and the spin on the Lu changes in both steps with no bond between anions made or broken, so its mean needn't be the difference of the mean levels. A carrier counts as spread if under about half of it lies in a sphere of 15 atoms' volume. So small a cell can't hold a shallow, hydrogen-like state. A state with no unpaired electron is spin-restricted. Each method has its own state of each charge, which is the lowest that it found, except that one with a spread carrier has to be 0.7 eV lower to count, and one with a carrier trapped elsewhere 0.5 eV. Charges that weren't tried can be lower, as the film itself can trap further carriers. A bond is any contact within 0.45 Å of the covalent radii's sum that no third atom bridges at over 80°. Formation energies have the Fermi level at the method's own valence edge, and exchange atoms with hcp Lu and Si. They leave out what the glass itself gained, where undoing the defect shows a gain. If the Lu held all the change, its formal valence would be the charge plus 4. An atom's spin or share is that in its Voronoi cell.", "charges_tried": ["0", "−1"], "site": "1 of 6", "place_angstrom": [10.99, 1.27, 2.9], "bonds_of_the_Si_that_was_there_in_r2scan": "O at 1.59, O at 1.61, O at 1.62, O at 1.62 Å", "the_host_cells_atoms_by_number_of_bonds_in_r2scan": {"O": {"2": 72}, "Si": {"4": 36}}, "structure_before_relaxing_made_from_the_r2scan_host": {"lattice_angstrom": [[11.376, -0.183, 0.083], [-0.183, 11.779, 0.377], [0.083, 0.377, 11.96]], "positions_angstrom": {"O1": [1.97, 9.82, 11.91], "O2": [2.3, 9.64, 4.19], "O3": [10.48, 2.21, 10.49], "O4": [1.3, 4.61, 3.98], "O5": [5.87, 3.27, 6.01], "O6": [4.55, 8.43, 3.78], "O7": [4.61, 11.02, 4.01], "O8": [11.03, 9.3, 10.87], "O9": [1.16, 7.24, 3.78], "O10": [1.61, 10.75, 9.49], "O11": [3.93, 6.27, 11.7], "O12": [4.97, 10.13, 6.44], "O13": [10.45, 5.49, 7.13], "O14": [9.49, 6.19, 12.12], "O15": [6.29, 6.56, 4.25], "O16": [8.74, 8.62, 4.32], "O17": [3.85, 6.69, 9.14], "O18": [0.23, 9.35, 2.57], "O19": [5.28, 1.68, 1.22], "O20": [6.49, 10.69, 10.13], "O21": [9.2, 9.83, 6.56], "O22": [8.81, 4.47, 2.39], "O23": [4.32, 10.02, 8.95], "O24": [0.41, 2.1, 4.07], "O25": [6.4, 5.69, 6.76], "O26": [2.71, 11.08, 7.15], "O27": [5.01, 6.68, 1.91], "O28": [6.47, 3.86, 8.61], "O29": [10.86, 10.85, 0.69], "O30": [0.01, 9.15, 5.22], "O31": [6.12, 5.9, 10.27], "O32": [1.33, 6.48, 8.06], "O33": [1.57, 1.25, 7.79], "O34": [4.58, 4.18, 1.63], "O35": [8.68, 10.7, 11.4], "O36": [2.53, 0.57, 12.23], "O37": [7.26, 2.81, 3.79], "O38": [0.4, 1.68, 1.44], "O39": [8.39, 0.94, 9.36], "O40": [8.34, 3.88, 6.79], "O41": [9.13, 7.06, 2.36], "O42": [0.98, 3.34, 6.29], "O43": [11.14, 4.56, 11.08], "O44": [3.51, 9.99, 1.9], "O45": [5.22, 8.38, 10.73], "O46": [10.27, 3.97, 5.01], "O47": [10.62, 11.44, 3.35], "O48": [2.98, 8.46, 7.41], "O49": [6.85, 8.41, 2.46], "O50": [8.49, 4.7, 10.19], "O51": [8.59, 6.02, 5.35], "O52": [1.84, 8.19, 9.87], "O53": [10.85, 8.11, 7.69], "O54": [10.34, 6.46, 9.56], "O55": [6.0, 0.86, 5.24], "O56": [10.48, 1.89, 7.87], "O57": [2.49, 5.82, 1.98], "O58": [6.36, 3.37, 11.1], "O59": [7.77, 2.43, 1.17], "O60": [2.82, 2.29, 1.79], "O61": [9.56, 1.97, 2.91], "O62": [0.11, 10.85, 7.28], "O63": [9.08, 9.69, 2.03], "O64": [10.58, 11.65, 9.97], "O65": [0.95, 3.55, 8.92], "O66": [7.04, 0.82, 11.59], "O67": [11.23, 5.51, 2.11], "O68": [4.67, 2.54, 3.69], "O69": [4.29, 10.86, 11.42], "O70": [7.08, 10.49, 5.05], "O71": [1.66, 2.88, 11.32], "O72": [7.17, 8.11, 6.27], "Si73": [8.43, 8.43, 2.76], "Si74": [2.52, 7.44, 8.6], "Si75": [9.83, 5.47, 10.72], "Si76": [10.29, 10.69, 11.25], "Si77": [1.83, 1.63, 0.7], "Si78": [5.08, 9.95, 10.34], "Si79": [6.75, 4.14, 7.05], "Si80": [5.96, 2.37, 4.67], "Si81": [9.43, 4.84, 6.08], "Si82": [3.73, 9.78, 3.46], "Si83": [5.6, 11.08, 5.29], "Si84": [8.33, 2.94, 2.59], "Si85": [7.11, 6.62, 5.65], "Si86": [11.09, 6.58, 8.14], "Si87": [2.96, 10.51, 0.49], "Si88": [1.41, 11.43, 8.04], "Si89": [4.35, 2.66, 2.11], "Si90": [10.75, 9.39, 6.72], "Si91": [0.4, 3.38, 10.44], "Si92": [3.75, 9.9, 7.46], "Si93": [4.8, 6.82, 10.46], "Si94": [0.4, 3.55, 4.8], "Si95": [1.25, 9.54, 10.5], "Si96": [0.92, 8.83, 3.95], "Si97": [9.98, 1.26, 9.28], "Si98": [6.57, 1.88, 0.26], "Si99": [9.66, 5.68, 1.75], "Si100": [1.19, 5.85, 2.94], "Si101": [0.66, 2.57, 7.66], "Si102": [8.03, 9.31, 5.59], "Si103": [5.67, 7.51, 3.1], "Si104": [7.53, 11.69, 10.82], "Si105": [10.56, 10.31, 2.19], "Si106": [3.94, 5.63, 1.33], "Si107": [6.88, 4.48, 10.05], "Lu108": [10.99, 1.27, 2.9]}}, "gap_in_hse06_ev": 7.56, "gap_in_r2scan_ev": 6.42, "levels": [{"charges": "0/−1", "above_valence_edge_in_hse06_ev": 2.09, "below_conduction_edge_in_hse06_ev": 5.47, "above_valence_edge_in_r2scan_ev": 1.39, "notes_on_hse06": ["Here the spin changes on the atoms beside the Lu, and hardly on the Lu itself."]}], "vertical_levels": [{"from_charge": "0", "to_charge": "−1", "above_valence_edge_in_hse06_ev": 4.3, "below_conduction_edge_in_hse06_ev": 3.26}, {"from_charge": "−1", "to_charge": "0", "above_valence_edge_in_hse06_ev": 0.9, "below_conduction_edge_in_hse06_ev": 6.66}], "states_in_hse06": [{"charge": "0", "unpaired_electrons": 1, "carriers": "on or beside the defect", "lowest_of_the_charges_tried_at_fermi_levels": "below 2.09 eV", "formation_energy_in_r2scan_ev": 2.18, "bonds_of_the_added_Lu": "O at 1.98, O at 2.02, O at 2.11, O at 2.22 Å", "atoms_with_most_spin": [{"atom": "O47", "spin": 0.69, "from_the_added_atom_angstrom": 2.2, "bonds": "Si at 1.63, Lu at 2.22 Å"}, {"atom": "O38", "spin": 0.27, "from_the_added_atom_angstrom": 2.1, "bonds": "Si at 1.63, Lu at 2.11 Å"}], "unpaired_electrons_tried_in_either_method": [1], "starts": {"HSE06": 4, "r²SCAN": 12}, "largest_force_ev_per_angstrom": 0.04, "relaxed_positions_of_atoms_that_moved_over_0.15_angstrom": {"O2": [2.46, 9.5, 4.16], "O3": [10.18, 2.19, 10.63], "O4": [1.52, 4.78, 4.32], "O6": [4.71, 8.34, 3.6], "O7": [4.69, 10.94, 3.85], "O8": [10.97, 9.32, 10.62], "O9": [0.99, 7.28, 3.86], "O11": [3.82, 6.43, 11.77], "O13": [10.25, 5.54, 7.48], "O14": [9.66, 6.22, 12.31], "O16": [8.72, 8.78, 4.1], "O18": [0.42, 9.46, 2.52], "O21": [9.23, 9.89, 6.38], "O22": [8.94, 4.12, 2.27], "O24": [0.78, 2.26, 4.78], "O27": [5.12, 6.3, 1.99], "O28": [6.57, 3.9, 8.72], "O29": [10.86, 10.76, 0.49], "O30": [0.08, 9.41, 5.14], "O31": [6.02, 5.84, 10.4], "O34": [4.11, 4.01, 1.42], "O37": [7.15, 2.93, 3.85], "O38": [0.66, 0.51, 2.21], "O39": [8.3, 0.96, 9.25], "O41": [9.16, 6.64, 2.76], "O42": [1.11, 3.77, 6.84], "O44": [3.51, 9.81, 1.79], "O46": [10.51, 4.15, 5.29], "O47": [9.85, 11.1, 2.94], "O49": [6.98, 8.07, 2.27], "O50": [8.52, 4.96, 10.26], "O51": [8.67, 6.07, 5.49], "O52": [1.85, 8.26, 9.72], "O54": [10.52, 6.62, 9.78], "O55": [5.85, 0.9, 5.16], "O56": [10.53, 2.09, 8.0], "O57": [2.5, 5.98, 2.15], "O58": [6.66, 3.42, 11.31], "O59": [7.84, 1.96, 1.46], "O60": [2.75, 1.91, 2.02], "O61": [9.48, 1.86, 3.56], "O63": [9.39, 8.97, 1.6], "O64": [10.52, 11.74, 9.86], "O65": [1.09, 3.14, 9.46], "O67": [11.33, 5.26, 2.32], "O68": [4.61, 2.69, 3.7], "O71": [1.0, 2.58, 12.06], "Si73": [8.55, 8.1, 2.65], "Si75": [9.91, 5.57, 10.86], "Si76": [10.22, 10.69, 11.06], "Si77": [1.66, 1.16, 1.1], "Si81": [9.46, 4.87, 6.25], "Si82": [3.84, 9.66, 3.34], "Si84": [8.38, 2.69, 2.8], "Si89": [4.21, 2.57, 2.13], "Si91": [0.19, 3.18, 10.82], "Si94": [0.67, 3.76, 5.26], "Si98": [6.64, 1.8, 0.39], "Si99": [9.77, 5.43, 1.91], "Si100": [1.23, 5.85, 3.14], "Si101": [0.76, 2.65, 7.94], "Si102": [8.03, 9.35, 5.43], "Si103": [5.78, 7.29, 3.03], "Si105": [10.56, 10.05, 1.91], "Si107": [6.95, 4.53, 10.18], "Lu108": [10.96, 0.65, 4.08]}}, {"charge": "−1", "unpaired_electrons": 0, "lowest_of_the_charges_tried_at_fermi_levels": "above 2.09 eV", "formation_energy_in_r2scan_ev": 3.58, "correction_included_in_hse06_ev": 0.21, "bonds_of_the_added_Lu": "O at 2.00, O at 2.04, O at 2.07, O at 2.08 Å", "unpaired_electrons_tried_in_either_method": [0], "starts": {"HSE06": 1, "r²SCAN": 7}, "largest_force_ev_per_angstrom": 0.043, "relaxed_positions_of_atoms_that_moved_over_0.15_angstrom": {"O1": [1.97, 10.13, 11.68], "O2": [2.45, 9.2, 4.05], "O3": [10.18, 2.3, 10.58], "O4": [1.41, 4.49, 4.16], "O6": [5.02, 8.8, 3.49], "O7": [4.37, 11.1, 4.14], "O9": [1.09, 6.99, 3.55], "O10": [1.39, 10.69, 9.14], "O13": [10.22, 5.75, 7.29], "O15": [6.1, 6.57, 4.33], "O16": [8.3, 8.57, 4.01], "O17": [3.73, 6.58, 9.17], "O18": [0.31, 9.23, 2.45], "O20": [6.48, 10.64, 9.88], "O21": [9.22, 9.76, 6.19], "O22": [8.54, 4.24, 2.14], "O23": [4.13, 10.15, 8.97], "O24": [0.53, 2.09, 4.99], "O26": [2.66, 11.01, 6.94], "O27": [4.47, 6.69, 2.23], "O29": [10.68, 10.78, 0.73], "O30": [0.09, 8.9, 5.09], "O32": [1.22, 6.59, 8.09], "O33": [1.57, 1.26, 7.57], "O34": [4.71, 4.22, 1.54], "O35": [8.61, 10.65, 11.25], "O36": [2.91, 0.79, 11.9], "O37": [7.35, 2.56, 3.81], "O38": [1.14, 0.58, 2.0], "O39": [8.36, 0.89, 9.21], "O41": [9.29, 6.64, 2.7], "O42": [1.01, 3.79, 6.8], "O44": [3.39, 10.18, 1.86], "O45": [5.25, 8.32, 10.5], "O46": [10.42, 4.19, 5.22], "O47": [9.93, 10.78, 3.39], "O49": [6.9, 7.64, 2.03], "O50": [8.51, 4.9, 10.14], "O53": [10.84, 8.31, 7.69], "O54": [10.37, 6.7, 9.69], "O55": [5.86, 0.88, 5.33], "O56": [10.52, 1.98, 7.98], "O57": [2.3, 5.37, 1.83], "O58": [6.65, 3.36, 11.19], "O59": [7.91, 1.9, 1.26], "O60": [2.92, 2.39, 1.72], "O61": [9.83, 2.14, 2.98], "O62": [0.07, 10.95, 6.83], "O63": [9.19, 8.97, 1.6], "O64": [10.58, 11.77, 10.08], "O65": [1.1, 3.12, 9.34], "O66": [6.92, 0.74, 11.39], "O67": [11.15, 4.95, 2.21], "O69": [4.48, 10.69, 11.48], "O71": [1.08, 2.71, 11.93], "Si73": [8.41, 7.96, 2.54], "Si77": [1.93, 1.39, 0.91], "Si81": [9.4, 4.97, 6.16], "Si84": [8.43, 2.69, 2.58], "Si86": [11.01, 6.78, 8.21], "Si87": [3.06, 10.64, 0.36], "Si88": [1.32, 11.45, 7.73], "Si90": [10.75, 9.36, 6.47], "Si91": [0.22, 3.26, 10.7], "Si94": [0.51, 3.65, 5.23], "Si95": [1.21, 9.65, 10.35], "Si96": [0.97, 8.58, 3.77], "Si98": [6.68, 1.74, 0.25], "Si99": [9.64, 5.36, 1.81], "Si100": [1.13, 5.5, 2.93], "Si101": [0.73, 2.6, 7.85], "Si102": [7.91, 9.32, 5.36], "Si104": [7.48, 11.63, 10.64], "Si105": [10.39, 9.97, 2.12], "Si106": [3.81, 5.54, 1.33], "Lu108": [11.14, 0.73, 3.55]}}], "notes_on_the_results": {"warnings": ["HSE06 often shares a hole between two O in silica, as at five of our six sites of Al there, where spin resonance finds it on one."]}}